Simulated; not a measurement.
{"property": "migration barrier of a dopant or an impurity", "host": "TaN", "host_structure": "WC-type", "guest": "O", "defect": "interstitial O", "definition": "The highest point of the lowest path that was found on which the guest can travel without end in at least one direction, counted from the defect's lowest form (a form is a relaxed local minimum). As for diffusion in equilibrium, the path needn't pass through that form, though a guest that starts there has to get out of it first. The guest may take a host atom's site while that atom stays beside it (within 3.3 Å for the lowest form, unless the path has a lower one, and about 4.7 Å on the way). It leaves out the energy to form the defect, and any trapping at others.", "method": "Plane-wave PAW DFT in our DFT code, on the host's r²SCAN lattice, with the supercell fixed and all atoms free. Forms were relaxed from many starts and joined by climbing-image elastic bands, in r²SCAN at 420 eV, in 96 sites with 2×2×2 k-points. In all it took 25 relaxations and 28 bands in r²SCAN. r²SCAN's barrier is from single points on the deciding structures, at 520 eV with 5×5×4 k-points. It has no spin polarisation. There is no zero-point, thermal, spin–orbit or added dispersion term.", "known_errors": "r²SCAN missed 13 measured barriers of H, C, N and O in elemental metals by 0.18 eV on average (at worst 0.60 too high). No compound was checked. The search can miss a lower form or path. A second one, with other random starts and twice the effort, moved 3 of 97 barriers by over 0.1 eV. VASP, on the same structures, came within 0.02 eV of 18 r²SCAN barriers of closed-shell defects in hosts with a gap, on average, and 0.11 at worst.", "doubts": ["Some of these results are doubtful; see the notes after them."], "migration_barrier_eV": {"r2SCAN": 4.17}, "r2SCAN_barrier_is_for_travel": "along [0 0 1]", "directions": {"about": "These are r²SCAN's as relaxed, and those by extent count from form A. Directions and planes are in the conventional cell, and stand for their equivalents, which together may span more dimensions than one path does. All but the lowest had a lighter search, and so are upper bounds.", "r2SCAN_barriers_by_extent_of_travel_eV": {"along [0 0 1]": 4.18, "in all three dimensions": 5.05}}, "path": {"about": "Structures and energies here are r²SCAN's as relaxed, before the final single points, and energies count from form A. A letter stands for all of a form's copies by symmetry, and a hop may be taken either way. Up to five of the lowest forms are listed, with those on the path. Other atoms than those named may lie well off their sites.", "forms": {"A": {"r2SCAN_energy_eV": 0.0, "is": "O between the sites. Nearest to the guest are 3 Ta at 1.85 to 1.86 Å."}, "B": {"r2SCAN_energy_eV": 2.0, "is": "O between the sites. Nearest to the guest are 5 Ta at 2.07 to 2.20 Å and 6 N at 2.37 to 2.49 Å."}, "C": {"r2SCAN_energy_eV": 2.59, "is": "O on a site of N, with a displaced N atom 2.3 Å from it. Nearest to the guest are 4 Ta at 2.03 to 2.22 Å and 1 N at 2.31 Å."}, "D": {"r2SCAN_energy_eV": 3.97, "is": "O 0.7 Å from a site of N. Nearest to the guest are 1 N at 1.33 Å and 3 Ta at 1.99 Å."}, "E": {"r2SCAN_energy_eV": 4.12, "is": "O 0.7 Å from a site of N. Nearest to the guest are 1 N at 1.37 Å and 2 Ta at 1.91 Å."}}, "hops": [{"hop": 1, "between": ["A", "A"], "largest_moves": "O by 2.9 Å", "r2SCAN_energies_along_it_eV": [0.0, 0.55, 2.61, 4.18, 3.05, 1.42, 0.35, 0.0], "is_the_highest": true}], "a_sequence_of_hops_that_repeats": [1], "at_the_highest_saddle": "Nearest to the guest are 3 N at 2.05 Å and 6 Ta at 2.21 Å."}, "r2SCAN_as_relaxed_by_sites_in_the_supercell_eV": {"96": 4.18}, "structures": {"about": "The cells are the host's r²SCAN ones. The atoms are those within 4.5 Å of the guest, in Å from it, as r²SCAN relaxed them. The saddle needn't lie beside the lowest form.", "space_group": "P-6m2 (187)", "conventional_cell_ang": [[2.936, 0.0, 0.0], [-1.468, 2.543, 0.0], [0.0, 0.0, 2.885]], "supercell_ang": [[0.0, -10.171, 0.0], [-8.808, 5.085, 0.0], [0.0, 0.0, -11.538]], "lowest_form": ["O 0.00 0.00 0.00", "Ta 0.00 1.85 0.01", "Ta 1.61 -0.93 0.01", "Ta -1.61 -0.93 0.01", "N 1.56 0.90 -1.51", "N -1.56 0.90 -1.51", "N 0.00 -1.80 -1.51", "N 1.55 0.90 1.52", "N -1.55 0.90 1.52", "N 0.00 -1.80 1.52", "Ta 0.00 1.70 -2.88", "Ta -1.47 -0.85 -2.88", "Ta 1.47 -0.85 -2.88", "Ta -1.47 -0.85 2.89", "Ta 0.00 1.70 2.89", "Ta 1.47 -0.85 2.89", "Ta -2.93 1.70 0.01", "Ta 0.00 -3.39 0.01", "Ta 2.94 1.69 0.01", "N 0.00 3.42 -1.45", "N 2.96 -1.71 -1.45", "N -2.97 -1.71 -1.45", "N 2.96 -1.71 1.46", "N 0.00 3.42 1.46", "N -2.97 -1.71 1.46", "Ta -2.95 1.70 -2.89", "Ta 0.00 -3.40 -2.89", "Ta 2.95 1.70 -2.89", "Ta -2.95 1.70 2.90", "Ta 0.00 -3.40 2.90", "Ta 2.95 1.70 2.90"], "highest_saddle": ["O 0.00 0.00 0.00", "N 1.77 1.02 0.00", "N -1.77 1.02 0.00", "N 0.00 -2.05 0.00", "Ta 0.00 1.72 1.39", "Ta 1.49 -0.86 1.39", "Ta 0.00 1.72 -1.39", "Ta 1.49 -0.86 -1.39", "Ta -1.49 -0.86 1.39", "Ta -1.49 -0.86 -1.39", "N 1.47 0.85 2.85", "N 1.47 0.85 -2.85", "N 0.00 -1.70 2.85", "N -1.48 0.85 -2.85", "N -1.48 0.85 2.85", "N 0.00 -1.70 -2.85", "N 2.93 -1.69 0.00", "N 0.00 3.38 0.00", "N -2.93 -1.69 0.00", "Ta -3.00 1.73 1.45", "Ta -3.00 1.73 -1.45", "Ta 0.00 -3.47 -1.45", "Ta 0.00 -3.47 1.45", "Ta 3.00 1.73 1.45", "Ta 3.00 1.73 -1.45", "N 0.00 3.39 2.89", "N 0.00 3.39 -2.89", "N 2.93 -1.69 2.89", "N 2.93 -1.69 -2.89", "N -2.93 -1.69 2.89", "N -2.93 -1.69 -2.89"]}, "notes_on_the_results": {"doubts": ["In r²SCAN a form with the displaced host atom further from the guest, or the host further rearranged, lies up to 2.0 eV below the lowest compact form. It isn't the zero here, so the barrier may be too low by that much, or the defect may break up before it travels."]}, "warnings_in_any_run_including_those_set_aside": {"cutoff_below_recommended": "The cutoff of 420 eV is below the recommended 500 eV.", "neb_end_point": "The last end point has a residual force of 0.121 eV/Å, so the barrier from this end point is underestimated.", "changed_orbitals": "An atom's p, d or f electrons moved to other orbitals or atoms between two SCF runs."}, "run_times": ["a stretch of the search, which is many r²SCAN relaxations and elastic bands, in our DFT code, 2 runs (97 atoms): 2,881 to 5,885 s each on 16 vCPUs (AMD EPYC).", "r²SCAN single point, at the higher cutoff and on the finer mesh, in our DFT code, 2 runs (97 atoms): 312 to 373 s each on 16 vCPUs (AMD EPYC)."]}